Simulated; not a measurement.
{"formula": "RbOH", "space_group": "Cmc2_1", "property": "lattice thermal conductivity", "of": {"temperature_K": 600}, "method": {"name": "the phonons' Boltzmann equation with three-phonon, four-phonon and isotope scattering, and wave-like tunnelling between branches, on forces from r²SCAN", "program": "The DFT code, phono3py 4.13 and FourPhonon 1.3, with our own scripts for the force constants", "known_error": "In our tests near 300 K, some in PBEsol, crystals that were too anharmonic for this method or had imaginary modes came out at 0.3 to 4 times the measured value."}, "notes": ["The crystal is taken as perfectly ordered, and any mixing of its elements on one kind of site, as in a solid solution, would usually lower the conductivity, and greatly if their masses differ widely.", "Wavevectors q are in the reciprocal axes of the conventional cell. After ≡ comes the shortest equivalent one.", "The remaining notes are on the crystal's structure and ground state.", "The gap in r²SCAN is typically 20 to 30% too narrow, by our tests."], "caution": "Some of these results are doubtful; see the notes after them.", "structure": {"cell": {"a": 4.121, "b": 10.845, "c": 4.217}, "sites": [["Rb", "4a", 0, 0.1381, 0], ["O", "4a", 0, 0.3995, 0.0232], ["H", "4a", 0, 0.4656, 0.8678]], "relaxed_in": "r²SCAN", "starting_structure": "a calculated one from the Materials Project"}, "values": {"conductivity_W_per_m_K": null}, "ground_state": {"method": "r²SCAN", "program": "dft", "energy_above_hull_meV_per_atom": 0, "magnetic_order": "none"}, "notes_on_the_results": {"notes": ["The conductivity isn't settled, since in displacements as large as thermal motion's at 600 K the cubic forces are 43.7% of the harmonic ones, and we trust force constants of the lattice at rest only up to 30%. The fitted force constants give no imaginary phonon.", "Its phonons' widths are on average 52.8% of their frequencies, counting none as over 100%, where we trust this perturbation theory only up to 8%. Without four-phonon scattering, whose calculated rates are unsure once they are so high, the mean width would be 14.9%. The solution itself came to 1.94 W/(m K), as a mean over directions. That and the figures below may be far off, and count as no values. In our tests, crystals that were too anharmonic mostly came out at 0.4 to 0.9 times their measured conductivities, but CuI at 4 times. The force constants were fitted to the forces in 244 randomly displaced supercells, with Born charges found by perturbation theory with r²SCAN.", "By direction, the solution came to 0.52 W/(m K) along a, 2.80 along b and 2.49 along c.", "The heat capacity is 2.17 MJ/(m³ K). In displacements as large as classical thermal motion's, the cubic forces are 44% of the harmonic ones. The strongest bonds set that figure, which says little of a loosely held atom. Over all the modes, most of which carry little heat, the phonons' widths are on average 52.8% of their frequencies, and would be 14.9% without four-phonon scattering. Four-phonon collisions make 51% of the scattering of those that carry the heat.", "Half of the heat is carried by phonons below 40 cm⁻¹, and nine tenths below 98, in a spectrum that reaches 3606 and whose widest gap runs from 973 to 3555. Half is carried by free paths of over 2.5 nm, in modes that hold 1.1% of the heat capacity. Half is carried by phonons that are faster than 1.9 km/s, and half by those that live longer than 1.2 ps. These medians follow whichever modes still carry the heat, so more scattering can raise them. Those figures are of the mean over directions. In the worst one, half of the heat is carried by modes that hold 0.70% of the heat capacity, and the carriers' velocities have a median component that way of 1.4 km/s, and their lifetimes a median of 1.1 ps. In the best, those are 0.39%, 1.4 km/s and 1.5 ps.", "By frequency, in steps of 25 cm⁻¹ from zero, the shares of the heat are 26, 37, 19, 8, 0, 1, 2, 2 and 0%, with 5% above 225. By branch, counted from the lowest at each wavevector, the first 6 carry 22, 31, 26, 5, 4 and 2%, and the other 12 together 9%.", "These are the 8 modes with the largest shares of the heat on this mesh of 1,950 wavevectors, each with its number of equivalent wavevectors, its frequency, speed and lifetime, and their joint share: branch 2 at q = (0, 1/5, 0), ×2, 13 cm⁻¹, 2.0 km/s, 23 ps, 2.9%; branch 3 at q = (0, 1/5, 1/13), ×4, 30 cm⁻¹, 3.5 km/s, 4.6 ps, 2.8%; branch 2 at q = (1/15, 0, 1/13), ×4, 15 cm⁻¹, 1.8 km/s, 17 ps, 2.7%; branch 3 at q = (0, 0, 1/13), ×2, 21 cm⁻¹, 3.3 km/s, 8.1 ps, 2.7%; branch 3 at q = (1/15, 0, 0), ×2, 20 cm⁻¹, 3.7 km/s, 7.3 ps, 2.5%; branch 3 at q = (1/15, 1/5, 1/13), ×8, 35 cm⁻¹, 3.4 km/s, 1.9 ps, 1.9%; branch 3 at q = (1/15, 0, 1/13), ×4, 31 cm⁻¹, 3.7 km/s, 2.5 ps, 1.6%; branch 1 at q = (0, 0, 1/13), ×2, 13 cm⁻¹, 2.1 km/s, 12 ps, 1.6%. The modes nearest Γ also stand for the longer waves that the mesh misses, so their shares, and those of the lowest frequencies, depend on the mesh. The four-phonon rates are sampled at random, so the lifetime and share of a mode that is scattered mostly that way can be far off.", "It would be 23% higher without four-phonon scattering, the same with one isotope of each element, and the same by relaxation times, which treat every collision as resisting the flow. Tunnelling between modes gives 85% of it, or 1.6 W/(m K), which is left out of the shares of the heat above. In grains of 100 nm, whose walls scatter every phonon, it is 1.91 W/(m K), or 98% as much. That includes 1.6 W/(m K) of tunnelling, which was calculated again with the walls' scattering added to the modes' widths. Of the heat in those grains, tunnelling aside, half is carried below 43 cm⁻¹ and nine tenths below 126, and the lowest three branches carry 78%. With tunnelling, the conductivity within such a grain is 0.50 W/(m K) along a, 2.78 along b and 2.46 along c. Tunnelling isn't calculated again for the mean values without four-phonon scattering and with one isotope of each element, but is held at 1.6 W/(m K).", "By the fitted force constants, the lowest optical mode at Γ is 59 cm⁻¹, moving the atoms mostly along a, with 75% of its kinetic energy on Rb and 25% on O; and the lowest mode of the waves that double the cell, at the zone-boundary point q = (1, 0, 0) ≡ (0, 1, 0), is 36 cm⁻¹, moving the atoms mostly along a, with 76% of its kinetic energy on Rb and 24% on O. Under 40 cm⁻¹ the fit can be off by tens of cm⁻¹, and can hide a weak instability. A mode can be low because its atoms are heavy, so these shares needn't show which atom is held most loosely.", "At 600 K its phonons are strongly damped. Heat then also shifts their frequencies, which is left out, and can change the value by a third or more. The widths and the four-phonon share may be too high, and the conductivity too low, since the crystal has stiff bonds, with phonons up to 3606 cm⁻¹, and where such bonds swing, as in a molecular ion, this method can overstate four-phonon scattering. Hydrogen's zero-point motion is large, and its effect on the force constants is left out. In our test, r²SCAN gave LiH 1.5 times its measured conductivity, and NaH 3 times a pressed pellet's.", "A separate calculation of its harmonic spectrum, by frozen waves, found no imaginary mode at its own wavevectors."]}, "run_times": {"this_property": ["Drawing of randomly displaced supercells: 2 s on 4 vCPUs (Intel Xeon).", "r²SCAN single point, 248 runs: from 4 s (18 atoms, 9 k-points) to 18 s (30 atoms, 18 k-points) on 4 vCPUs (AMD EPYC), summing to 37 min.", "r²SCAN DFPT permittivity and Born charges with their ground state (6 atoms, 120 k-points, further k-points of its own for the field's response): 15 s on 4 vCPUs (AMD EPYC).", "phono3py and FourPhonon, phonon Boltzmann transport with three-phonon scattering and randomly sampled four-phonon processes, after a fit of force constants to given forces (6 atoms, 1,950 three-phonon q-points): 3.5 min on 16 vCPUs (AMD EPYC).", "Together these used 3.5 vCPU-hours."]}}